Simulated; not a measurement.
{"fragment": "CH3CHCH", "formula": "C3H5", "covered_by": "Si*, 18 in the cell, or 16.1 a nm²", "face": "CoSi₂(111)", "about": "Part of a network of reactions for the thermal atomic layer deposition of CoSi2 on itself. The slab was cut from the crystal at rev-vdW-DF2's lattice (a = 5.349 Å), and is 10.7 Å thick, with its lowest 50% of atoms held and Si outermost. In rev-vdW-DF2 it had the lowest surface energy of 18 endings of 9 low-index faces that aren't polar, each in its smallest cell, at chemical potentials midway between those of the film's equilibria with its two neighbouring solids. In rev-vdW-DF2's tests of this slab with Cl, CO and an adatom, a finer k-mesh than the energies' moved an energy of adsorption by up to 0.02 eV (1.6%), a wider cell (where the site was the same) by 0.01 eV (1.2%), and more held layers by 0.09 eV (7.5%), where the percentages are of those energies' mean size.", "method": "Plane-wave PAW DFT in our DFT code. rev-vdW-DF2 made the structures and vibrations, from starts that learned potentials proposed, and r²SCAN+rVV10, optB88-vdW and RPBE are single points on those structures. optB88-vdW is close kin to rev-vdW-DF2, so their agreement shows little. RPBE has no dispersion, so it binds large fragments too weakly, to the slab and to each other. A star marks what is adsorbed. Energies are electronic, with no zero-point energy unless they say so. PET-MAD ran with D3 dispersion. The slab is Co36Si72, with its lowest 54 atoms held, in a cell of 1.12 nm² by 30 Å, with a dipole correction. Its k-mesh is 2×2 shifted for structures and 3×3 shifted for energies, which are extrapolated from a Gaussian smearing of 0.2 eV. Each energy had a search for lower electronic states. rev-vdW-DF2's also tested for a magnet, and the other methods have spin only where it found one. In a bond or a structure the slab's atoms are marked (s) and the layer's (l), and z is from the slab's highest atom under the layer alone. Atoms count as bonded within 1.22 times the sum of their covalent radii plus 0.1 Å, and hollows of different stacking aren't told apart. Wavenumbers are with the slab held still, so by the reduced mass the stretch of a bond to one of its atoms is too low, by up to about half where that atom is much the lighter. The layer is held still too, so the stretch of a heavy atom's bond to one of its light atoms can be several times too low. The layer serves as the surface. Its atoms stay near their places in the lowest arrangement found in which all touch the slab, and none of the slab's moves by over about 1.8 Å. Each energy is taken against that layer alone. Whatever the equation names is added to the whole layer. Whether such a layer would form, or last at a process's temperature, isn't tested here.", "the_layer_alone_in_rev-vdW-DF2": {"copies_by_their_bonds": {"Si to 1 Si": 9, "Si to 1 Co and 3 Si": 9}, "contacts_of_bonding_length_between_copies": {"Si–Si": 27}}, "known_errors": ["Against 9 binding energies of H, O and small molecules on Ru, Rh and Ir, derived from measurements, the mean absolute error was 0.33 eV (29% of the mean size) in rev-vdW-DF2, 0.49 (43%) in r²SCAN+rVV10, 0.33 (29%) in optB88-vdW and 0.29 (25%) in RPBE. In rev-vdW-DF2, all of them were too strong. RPBE's error is mostly that of NH₃ and two alkanes, which it binds too weakly or not at all. In rev-vdW-DF2, 7 differences between them of over 0.2 eV (0.61 on average) were 25% off, and 100% had the right sign. So rev-vdW-DF2 missed our pass mark (0.2 eV and 25%, with differences under 50% off and 85% right in sign). Trends between faces are barely tested. No measured case had a halogen, a precursor or a large ligand, or was on Mo or a compound.", "That check is of clean faces. Among spectators only two values were checked, water's binding among O on Ru and CO's barrier to burning among O on Rh (with 0.44 of a layer, against the measured 0.5), and the mean absolute error was 0.18 eV (20% of the mean size) in rev-vdW-DF2, 0.33 (37%) in r²SCAN+rVV10, 0.18 (21%) in optB88-vdW and 0.27 (30%) in RPBE. These are too few for a pass.", "A lower arrangement may exist. A fragment that is no step's reactant has seldom had such a start.", "Of 161 random states and tops on covered faces, a search twice as long from another seed found one lower by over 0.1 eV for 29 (18%), by 1.12 eV at most, and only a higher one for 25. It found one for 1 of the 2 that had none.", "In 14 random cases with no spin in the narrower cells, VASP's r²SCAN+rVV10 gave the saddles' heights over their two ends within 0.008 eV of this program's on average (1.0% of their mean size), and 0.04 eV at worst."], "search": "The learned potential PET-MAD relaxed 112 starts, and then 64 changes to the lowest. Another learned potential relaxed the lowest again, with more starts. DFT relaxed 4 of the proposed structures.", "reaction": "3 CH4(g) → CH3CHCH* + 3.5 H2(g)", "its_energy_eV": {"covered": {"rev-vdW-DF2": 2.32, "r²SCAN+rVV10": 2.53, "optB88-vdW": 2.22, "RPBE": 2.99, "range": "0.77 eV, 31% of their mean size (0.31 eV without RPBE)", "signs": "agree"}, "clean": {"rev-vdW-DF2": 2.2, "r²SCAN+rVV10": 2.3, "optB88-vdW": 2.24, "RPBE": 3.21}}, "rise_from_the_clean_face_eV": {"rev-vdW-DF2": 0.12, "r²SCAN+rVV10": 0.23, "optB88-vdW": -0.02, "RPBE": -0.22, "range": "0.45 eV, 305% of their mean size (0.25 eV without RPBE)", "signs": "differ, but only by RPBE's"}, "in_rev-vdW-DF2": {"bonded": "C to 1 Si", "bonded_on_the_clean_face": "C to 1 Co and 1 Si; C to 1 Co", "bonds_to_the_slab_Å": {"C1–Si(l)": [1.86]}, "own_bonds_Å": {"C1–H2": 1.1, "C1–C3": 1.34, "C3–H4": 1.1, "C3–C5": 1.49, "C5–H6": 1.1, "C5–H7": 1.1, "C5–H8": 1.1}, "bader_charge_e": -0.64, "bader_charges_e": {"C1": -0.75, "H2": 0.03, "C3": -0.01, "H4": 0.02, "C5": 0.03, "H6": 0.01, "H7": 0.02, "H8": 0.02}, "work_function_eV": {"the_layer_alone": 5.13, "with_it": 4.58}, "structure_Å": "C1 0.00 0.00 4.44; H2 0.02 1.01 4.88; C3 -0.03 -1.07 5.25; H4 -0.05 -2.08 4.81; C5 -0.05 -1.02 6.75; H6 -0.03 0.01 7.12; H7 0.81 -1.56 7.16; H8 -0.95 -1.52 7.14; Si(l) 0.01 -0.10 2.59"}, "run_times": ["a search for a fragment's layers with the learned potential PET-MAD (134 atoms): 4,875 s on 16 vCPUs (AMD EPYC).", "anneals by molecular dynamics, and relaxations with a learned potential, and not DFT (126 atoms): 145 s on one shared H100.", "relaxations with a learned potential, and not DFT, 2 runs (126 to 134 atoms): 2 to 25 s each on one shared H100.", "rev-vdW-DF2 relaxation of a slab in our DFT code, 7 runs (126 to 134 atoms): 55 to 401 s each on 16 vCPUs (AMD EPYC, Intel Xeon).", "rev-vdW-DF2 single point on a slab in our DFT code, with a search for lower electronic states, 4 runs (126 to 134 atoms): 33 to 470 s each on 16 vCPUs (AMD EPYC).", "a search for a fragment's poses with the learned potential PET-MAD (134 atoms): 726 s on 16 vCPUs (AMD EPYC).", "r²SCAN+rVV10 single point on a slab in our DFT code, with a search for lower electronic states, 2 runs (126 to 134 atoms): 220 to 232 s each on 16 vCPUs (AMD EPYC).", "optB88-vdW single point on a slab in our DFT code, with a search for lower electronic states, 2 runs (126 to 134 atoms): 64 to 151 s each on 16 vCPUs (AMD EPYC, Intel Xeon).", "RPBE single point on a slab in our DFT code, with a search for lower electronic states, 2 runs (126 to 134 atoms): 60 to 106 s each on 16 vCPUs (AMD EPYC, Intel Xeon).", "rev-vdW-DF2 force constants of an adsorbate by finite differences in our DFT code, 2 runs (134 atoms): 710 to 973 s each on 16 vCPUs (AMD EPYC, Intel Xeon)."]}